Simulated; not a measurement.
{"formula": "C9H24Ga2N2", "space_group": "P2/c", "property": "spin–orbit splittings at the band edges", "method": {"name": "r²SCAN with spin–orbit coupling", "program": "dft", "known_error": "In our tests on 11 semiconductors with no atom heavier than tellurium, r²SCAN's split-off energies were typically 5% under the measured ones (in Carrier and Wei, arXiv:cond-mat/0403409), while its gaps are usually too narrow, and its spin splittings have had only one test against measurement (Sakano et al., arXiv:1205.3005)."}, "notes": ["The bands, and so the gap, were made self-consistent with spin–orbit coupling, with no atom moved.", "The crystal has an inversion, which with time reversal keeps every level twofold, so no band's spins are split.", "Coordinates of k are in the reciprocal axes of the conventional cell.", "The remaining notes are on the crystal's structure and ground state.", "In a crystal of molecules, the gap in r²SCAN+rVV10 was typically 35 to 45% narrower than by G₀W₀ in our tests."], "structure": {"cell": {"a": 7.586, "b": 7.204, "c": 12.528, "beta": 114.56}, "sites": [["N", "4g", 0.1711, 0.1941, 0.2909], ["H", "4g", -0.0057, 0.0154, 0.6773], ["H", "4g", 0.1639, 0.3291, 0.8151], ["H", "4g", 0.1655, 0.2819, 0.6205], ["H", "4g", 0.1797, 0.0796, 0.5454], ["H", "4g", 0.1972, 0.2907, 0.9616], ["H", "4g", 0.2249, 0.2154, 0.1397], ["H", "4g", 0.2685, 0.4211, 0.2236], ["H", "4g", 0.3815, 0.3984, 0.9327], ["H", "4g", 0.3454, 0.003, 0.4188], ["H", "4g", 0.3795, 0.2338, 0.6027], ["H", "4g", 0.3655, -0.01, 0.2824], ["H", "4g", 0.4728, 0.1786, 0.3798], ["Ga", "4g", 0.1125, 0.3669, 0.4096], ["C", "2e", 0, 0.0728, 0.25], ["C", "4g", 0.1687, 0.3046, 0.1895], ["C", "4g", 0.2245, 0.3883, 0.9034], ["C", "4g", 0.2214, 0.2262, 0.5594], ["C", "4g", 0.3494, 0.0842, 0.3465]], "relaxed_in": "r²SCAN+rVV10", "starting_structure": "a measured one from the Crystallography Open Database"}, "values": {"r²SCAN_gap_without_the_coupling_eV": 5.27, "r²SCAN_gap_with_the_coupling_eV": 5.27, "valence_top_at": "near k = (0.17, 0, 0.29)", "conduction_bottom_at": "Γ", "valence_spin_splitting_meV": 0, "valence_spin_splitting_coefficient_α_eV_Å": 0, "conduction_spin_splitting_meV": 0, "conduction_spin_splitting_coefficient_α_eV_Å": 0}, "ground_state": {"method": "r²SCAN+rVV10", "program": "dft", "energy_above_hull_meV_per_atom": 160, "magnetic_order": "none"}, "notes_on_the_results": {"notes": ["Without the coupling, neither edge is a threefold level that lies clear of the other bands, so no split-off energy is given.", "The remaining notes are on the crystal's structure and ground state.", "Its volume ends 7% smaller than in the measured structure from which it began. The calculation leaves out thermal and zero-point expansion."]}, "run_times": {"this_property": ["r²SCAN single point, 2 runs (74 atoms): 11 s (18 k-points) and 12 s (60 k-points) on 16 vCPUs.", "r²SCAN single point with band energies, 3 runs (74 atoms, 18 k-points): from 7 s (bands at 11 k-points) to 19 s (bands at 69 k-points) on 16 vCPUs (AMD EPYC), summing to 36 s.", "r²SCAN+SOC single point with band energies (74 atoms, 18 k-points, with a search for the band edges over many further k-points): 21 s on 16 vCPUs (AMD EPYC).", "Together these used 21 vCPU-minutes."]}}